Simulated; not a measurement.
{"formula": "CsTlSiSe3", "space_group": "P-1", "property": "electric field gradients and quadrupole couplings", "method": {"name": "r²SCAN+rVV10", "program": "dft", "known_error": "In our tests on 74 crystals, 83 quadrupole couplings of various elements lay typically 10% from the measured ones, and within 25% four times in five, though small ones can be far off."}, "notes": ["The gradients are for atoms at rest. Vzz is the tensor's principal value of largest size. A coupling is the size of eQVzz/h, for the isotope's tabulated quadrupole moment Q (Stone, IAEA, INDC(NDS)-0833, 2021). A site's number counts its element's sites in the structure's order.", "Spin–orbit coupling is left out, which can move the gradients at and beside Tl. In our tests it moved some heavy elements' by next to nothing, and Bi's in Bi₂Se₃ by over half.", "We haven't compared a gradient at Tl with measurement, so the known error doesn't cover it.", "The remaining notes are on the crystal's structure and ground state.", "The gap in r²SCAN+rVV10 is typically 20 to 30% too narrow, by our tests."], "caution": "Some of these results are doubtful; see the notes after them.", "structure": {"cell": {"a": 7.126, "b": 7.424, "c": 8.843, "alpha": 75.1, "beta": 66.57, "gamma": 66.15}, "sites": [["Cs", "2i", 0.2273, 0.421, 0.1723], ["Tl", "2i", 0.3992, 0.8173, 0.387], ["Si", "2i", 0.1192, 0.9526, 0.8138], ["Se", "2i", 0.1487, 0.1788, 0.5924], ["Se", "2i", 0.2414, 0.9882, 0.0105], ["Se", "2i", 0.2806, 0.6423, 0.7465]], "relaxed_in": "r²SCAN+rVV10", "starting_structure": "a calculated one from the Open Quantum Materials Database"}, "values": {"sites": {"Cs": {"Vzz_1e21_V_per_m2": 4.2, "asymmetry": 0.26, "Vzz_axis": "at 64° to its shortest bond (to Se)", "isotope": "133Cs", "quadrupole_coupling_size_MHz": 0.348, "highest_NQR_line_MHz": 0.074}, "Tl": {"Vzz_1e21_V_per_m2": -12.9, "asymmetry": 0.55}, "Si": {"Vzz_1e21_V_per_m2": 2.29, "asymmetry": 0.97}, "Se1": {"Vzz_1e21_V_per_m2": 24.7, "asymmetry": 0.15}, "Se2": {"Vzz_1e21_V_per_m2": -27.4, "asymmetry": 0.62}, "Se3": {"Vzz_1e21_V_per_m2": 27.5, "asymmetry": 0.31}}}, "ground_state": {"method": "r²SCAN+rVV10", "program": "dft", "energy_above_hull_meV_per_atom": 0, "magnetic_order": "none"}, "notes_on_the_results": {"notes": ["Where the asymmetry is near 1, Vzz's sign and axis say little."]}, "run_times": {"this_property": ["r²SCAN+rVV10 single point with electric field gradients (12 atoms, 120 k-points): 16 s on 16 vCPUs (Intel Xeon)."]}}